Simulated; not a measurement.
{"material": "Pmmn Cu₃Sn(100) on P6₃/mmc Cr₂AlC(0001)", "family": "joints between two conductors", "design": {"substrate": "Cr2AlC", "film": "Cu3Sn", "fit": 1}, "method": "One abrupt interface between two stoichiometric slabs in vacuum, at 0 K, with the film strained to the substrate. Indices are on the axes of each space group's standard setting. Each crystal was relaxed beforehand in r²SCAN+rVV10 in VASP. The learned potential PET-MAD ranked its faces and endings, and with D3 chose the arrangement, and but for magnetic metals and some other magnets set the film's thinning and inner displacements and each slab's far face, which DFT holds as they are. r²SCAN+rVV10 in our DFT code (PAW, 480 eV, dipole correction) relaxed up to 6 Å on each side of the interface, and the same atoms of each slab alone, for up to three pairs of endings. The values are those of the pair with the highest work of separation less the cost of its two cuts, which is the potential's less what the bare slabs gain in DFT.", "check_against_measurements": {"summary": "The works were compared with published values for 30 pairs. The 6 pairs of solid elements, whose values rest on estimated surface energies, were 0.27 J/m² off (root mean square), but the 24 of a metal on a carbide, nitride or boride, mostly measured as liquid drops and then raised by 28% (the median by which the solid metals' calculated surface energies exceed their liquids' measured surface tensions), were 1.3 J/m² too high on average, and their differences hardly beat predicting none (1.15 against 1.26 J/m²). The work functions of 41 faces, nearly all of elements, were 0.31 eV off, and 0.11 eV too low on average. Works between other compounds, and the distance, are unchecked. About a fifth of the library was added after this comparison: most of its magnets, ordered alloys and semimetals, every crystal of over 24 atoms, and those with Pr, Nd or a noble gas.", "properties": {"work of separation": {"bar": "missed, with an error in a change of 1.18 J/m², against a bar of 0.45 and 1.44 for predicting no change", "least_change_taken_as_resolved": "1.45 J/m²"}, "contact potential": {"bar": "missed, with an error in a change of 0.41 eV, against a bar of 0.30 and 0.82 for predicting no change", "least_change_taken_as_resolved": "0.45 eV"}}}, "warnings": ["Cr₂AlC is taken to have no magnetic order, and so has no spin here, whether or not r²SCAN would give it a moment.", "Nothing tests how far the two crystals would react in time, or whether this interface could be grown. Other faces, endings or oxygen contents can give very different values."], "substrate": {"formula": "Cr2AlC", "space_group": "P6_3/mmc", "lattice_lengths_A": [2.824, 2.824, 12.603], "face": "(0001)", "cells_in_the_ending": 1, "outer_planes_before_relaxing": "Cr, C at 1.1 Å, Cr at 2.1 Å", "on_the_relaxed_bare_face": "each element's outermost atom lies at a depth of 0.0 Å for Cr, 1.0 Å for C and 4.2 Å for Al", "bare_work_function_eV": 4.73}, "film": {"formula": "Cu3Sn", "space_group": "Pmmn", "lattice_lengths_A": [4.282, 5.459, 4.757], "face": "(100)", "cells_in_the_ending": 1, "outer_planes_before_relaxing": "Cu₃Sn, Cu₃Sn at 2.1 Å", "on_the_relaxed_bare_face": "each element's outermost atom lies at a depth of 0.0 Å for Sn and 0.3 Å for Cu", "note": "The lattice lengths are the unstrained crystal's, and the bare levels the strained film's.", "bare_work_function_eV": 4.7}, "fit": "1 cell of Cu₃Sn(100) on 4 of Cr₂AlC(0001), with [001] along [1-100], in 27.6 Å² and 56 atoms; the film is strained by +3.5% and +2.8% in the plane and −2.6% along its normal", "values": {"work_of_separation_J_per_m2": 4.23, "shortest_distance_across_A": 2.63, "contact_potential_eV": -0.03}, "standard_errors": {}, "definitions": {"work_of_separation_J_per_m2": "The energy to part the interface into two relaxed slabs, with the film still strained.", "shortest_distance_across_A": "The shortest distance between an atom of the substrate and one of the film.", "contact_potential_eV": "The film's work function less the substrate's, on the bare faces that join."}, "search": ["the learned potential PET-MAD, with D3's dispersion, relaxed 32 placings of 2 pairs of endings, and has a work of separation of 4.29 J/m² for this one", "Cr₂AlC ends, before relaxing and in one cell of its face, in Cr, C at 1.1 Å, Cr at 2.1 Å", "Cu₃Sn ends, before relaxing and in one cell of its face, in Cu₃Sn, Cu₃Sn at 2.1 Å"], "other_endings": ["in the same DFT with Cr₂AlC ending in Al, Cr at 2.1 Å, which ranks 1.15 J/m² behind: contact potential +0.19 eV and work of separation 3.05 J/m², with a bare work function of 4.51 eV for Cr₂AlC and Cu–Al nearest across (its joined cell's furthest atom, of Sn, moved 0.22 Å)"], "bonding": "shortest distance across 2.63 Å (Cu–Cr, the film's atom first); contacts within 1.17 times their covalent radii and 0.7 Å of both atoms' shortest: Cu–Cr 32.6 per nm² at 2.63–2.74 Å, Sn–Cr 10.9 per nm² at 2.73–2.74 Å", "structure": {"cell_A": [[0.0, 4.892, 0.0], [-5.648, 0.0, 0.0], [0.0, 0.0, 38.4]], "symbols": "Al Cr C Cr Al Cr C Cr Al Cr C Cr Al Cr C Cr Al Cr C Cr Al Cr C Cr Al Cr C Cr Al Cr C Cr Cu Cu Cu Sn Cu Cu Cu Sn Cu Cu Cu Sn Cu Cu Cu Sn Cu Cu Cu Sn Cu Cu Cu Sn", "substrate_atoms": 32, "positions_from_the_learned_potential_A": [[-2.83, 1.64, 7.54], [-1.41, 0.82, 9.72], [-2.82, 0.0, 10.77], [-2.82, 1.63, 11.86], [-1.41, 0.81, 13.96], [-2.82, 1.62, 16.05], [-2.82, 4.89, 17.13], [-1.41, 0.83, 18.18], [-4.24, 4.08, 7.54], [-2.82, 3.26, 9.72], [-4.24, 2.45, 10.77], [-4.24, 4.08, 11.86], [-2.83, 3.26, 13.96], [-4.23, 4.07, 16.05], [-4.24, 2.44, 17.11], [-2.84, 3.25, 18.17], [-0.0, 1.64, 7.54], [-4.24, 0.82, 9.72], [-0.0, 0.0, 10.77], [-5.65, 1.63, 11.86], [-4.24, 0.81, 13.96], [-0.0, 1.62, 16.05], [-0.0, 4.89, 17.13], [-4.24, 0.81, 18.17], [-1.42, 4.08, 7.54], [-0.0, 3.26, 9.72], [-1.41, 2.45, 10.77], [-1.41, 4.08, 11.86], [-0.0, 3.26, 13.96], [-1.41, 4.08, 16.06], [-1.41, 2.45, 17.13], [-5.63, 3.25, 18.17], [-1.41, 1.11, 30.51], [-5.51, 3.16, 30.55], [-2.97, 3.15, 30.55], [-4.24, 0.73, 30.86], [-4.24, 3.98, 28.52], [-5.57, 1.63, 28.54], [-2.9, 1.63, 28.55], [-1.42, 4.07, 28.6], [-1.41, 1.01, 26.52], [-5.61, 3.18, 26.49], [-2.87, 3.18, 26.49], [-4.24, 0.75, 26.43], [-4.24, 3.84, 24.42], [-0.07, 1.68, 24.41], [-2.76, 1.67, 24.41], [-1.41, 4.11, 24.43], [-1.41, 1.02, 22.34], [-5.59, 3.18, 22.36], [-2.88, 3.18, 22.36], [-4.24, 0.75, 22.37], [-4.24, 3.97, 20.24], [-5.59, 1.65, 20.24], [-2.89, 1.65, 20.24], [-1.41, 4.09, 20.35]], "relaxed_positions_A": [[-2.83, 1.64, 7.54], [-1.41, 0.82, 9.72], [-2.82, 0.0, 10.77], [-2.82, 1.63, 11.86], [-1.41, 0.81, 13.93], [-2.82, 1.62, 16.02], [-2.82, 4.89, 17.1], [-1.41, 0.83, 18.13], [-4.24, 4.08, 7.54], [-2.82, 3.26, 9.72], [-4.24, 2.45, 10.77], [-4.24, 4.08, 11.86], [-2.82, 3.26, 13.93], [-4.24, 4.08, 16.02], [-4.24, 2.44, 17.08], [-2.84, 3.25, 18.13], [-0.0, 1.64, 7.54], [-4.24, 0.82, 9.72], [-0.0, 0.0, 10.77], [-5.65, 1.63, 11.86], [-4.24, 0.81, 13.93], [-0.0, 1.62, 16.02], [-0.0, 4.89, 17.1], [-4.24, 0.82, 18.13], [-1.42, 4.08, 7.54], [-0.0, 3.26, 9.72], [-1.41, 2.45, 10.77], [-1.41, 4.08, 11.86], [-0.0, 3.26, 13.93], [-1.41, 4.08, 16.02], [-1.41, 2.45, 17.09], [-5.64, 3.25, 18.13], [-1.41, 1.11, 30.5], [-5.51, 3.15, 30.55], [-2.97, 3.14, 30.55], [-4.24, 0.72, 30.86], [-4.24, 3.97, 28.52], [-5.57, 1.62, 28.54], [-2.9, 1.62, 28.54], [-1.42, 4.06, 28.6], [-1.41, 1.0, 26.52], [-5.61, 3.17, 26.49], [-2.87, 3.17, 26.49], [-4.24, 0.74, 26.43], [-4.24, 3.81, 24.41], [-0.08, 1.69, 24.41], [-2.75, 1.69, 24.41], [-1.41, 4.12, 24.42], [-1.41, 1.03, 22.32], [-5.59, 3.16, 22.34], [-2.88, 3.16, 22.34], [-4.24, 0.74, 22.36], [-4.24, 3.95, 20.24], [-5.58, 1.66, 20.23], [-2.89, 1.66, 20.23], [-1.41, 4.08, 20.32]], "largest_force_eV_per_A": 0.013}, "run_times": ["structure search with the learned potential PET-MAD and D3 (56 atoms): 113 s on 16 vCPUs (AMD EPYC).", "r²SCAN+rVV10 relaxation of a slab in our DFT code, 5 runs (24 to 56 atoms): 58 to 229 s each on 16 vCPUs (Intel Xeon).", "r²SCAN+rVV10 single point of a slab in our DFT code, 5 runs (24 to 56 atoms): 39 to 182 s each on 16 vCPUs (Intel Xeon)."]}